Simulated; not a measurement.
{"step": "Hf(N(CH3)2)3(Cp)* → Hf(N(CH3)2)3* + (Cp)*", "abbreviations": {"Cp": "cyclopentadienyl, C5H5"}, "face": "HfSi(210)", "about": "Part of a network of reactions for the thermal atomic layer deposition of HfSi on itself. The slab was cut from the crystal at rev-vdW-DF2's lattice (a = 6.878, b = 3.778, c = 5.234 Å), and is 6.0 Å thick, with its lowest 42% of atoms held and Si outermost. In rev-vdW-DF2 it had the lowest surface energy of 39 endings of 9 low-index faces that aren't polar, each in its smallest cell, at chemical potentials midway between those of the film's equilibria with its two neighbouring solids. In rev-vdW-DF2's tests of this slab with Cl, CO and an adatom, a finer k-mesh than the energies' moved an energy of adsorption by up to 0.004 eV (0.2%), a wider cell (where the site was the same) by 0.009 eV (0.5%), and more held layers by 0.07 eV (4.1%), where the percentages are of those energies' mean size.", "method": "Plane-wave PAW DFT in our DFT code. rev-vdW-DF2 made the structures and vibrations, from starts that learned potentials proposed, and r²SCAN+rVV10, optB88-vdW and RPBE are single points on those structures. optB88-vdW is close kin to rev-vdW-DF2, so their agreement shows little, and RPBE has no dispersion, so it binds large fragments too weakly. A star marks what is adsorbed. Each fragment is alone in its cell on a clean face, where a film that grows is crowded and rough. Energies are electronic, with no zero-point energy unless they say so. The slab is Hf48Si48, with its lowest 40 atoms held, in a cell of 2.14 nm² by 25 Å, with a dipole correction. Its k-mesh is 2×2 shifted for structures and 2×2 shifted for energies, which are extrapolated from a Gaussian smearing of 0.2 eV. Each energy had a search for lower electronic states. rev-vdW-DF2's also tested for a magnet, and the other methods have spin only where it found one. Wavenumbers are with the slab held still, so by the reduced mass the stretch of a bond to one of its atoms is too low, by up to about half where that atom is much the lighter. Reactants and products are each at their lowest found, and apart, from runs that aren't among those timed here. For a metal complex that any cycle doses, a whole silane, H2, O2, O3 and N2O, that is only among the forms in which it lands from the gas. Free molecules and solids were relaxed in rev-vdW-DF2 too, in cells and meshes of their own, and each method has one cutoff for them and the slab. Atoms count as bonded within 1.22 times the sum of their covalent radii plus 0.1 Å, and hollows of different stacking aren't told apart.", "search": "The learned potential PET-MAD began 32 scans, and refined the lowest. Another learned potential climbed from 32 copies of the lowest tops. DFT tried 3 of the lowest paths, and a lower one may exist. Moves between sites and conformers are taken to be faster than the step. One calculator jumped between all these structures, which is the likely cause of any warning on its trajectory's energy.", "known_errors": ["Against 15 barriers of small molecules on Ru, Rh, Ir and NiAl, derived from measurements (three are those of functionals that match molecular beams, one of them RPBE), the mean absolute error was 0.41 eV (46% of the mean size) in rev-vdW-DF2, 0.50 (55%) in r²SCAN+rVV10, 0.35 (39%) in optB88-vdW and 0.16 (18%) in RPBE. On average rev-vdW-DF2 put the 7 from the gas 0.56 eV (77%) too low, the 5 splittings on the surface 0.29 eV (31%) too low and the 3 recombinations 0.28 eV (22%) too high. In rev-vdW-DF2, 29 differences between them of over 0.2 eV (0.87 on average) were 58% off, and 86% had the right sign. So rev-vdW-DF2 missed our pass mark (0.2 eV and 25%, with differences under 50% off and 85% right in sign). RPBE met it. Trends between faces are barely tested. No measured case had a halogen, a precursor or a large ligand, or was on Mo or a silicide.", "In all 26 whole reactions that were checked against tabulated enthalpies (of metal halides, carbonyls and RuO₄), all four methods put the way from the gaseous precursor to the film too far uphill, by a mean 1.6 to 1.9 eV a molecule (47% to 57% of the mean size). Their spread doesn't show this error, and how it's shared among the steps is unknown.", "A random 162 steps were searched again on PET-MAD alone, about three times as hard and from another seed. In rev-vdW-DF2 its top was over 0.1 eV lower (about 14% of a typical barrier) in 24, and that much higher in 11. Only 10 of the lower ones were converged saddles that lead to the products, and those were at most 0.5 eV lower.", "As a test of the program alone, VASP made r²SCAN+rVV10 single points on the same structures for 1099 steps of smaller fragments without spin. Its barriers differed from our DFT code's by a mean 0.004 eV (0.6% of their mean size), and by at most 0.03."], "outcome": "The top is a saddle that was converged on DFT's forces, with a negative curvature along its mode. DFT relaxations from its two sides gave the structures before and after it. Those could stop at 0.05 eV/Å, so either may be a shelf and no true minimum. It's the highest point of a path of several stages, not all of which DFT followed. The reactants are still whole on both sides of this saddle, so it only changes how they're bound. A further search went on from there towards the products, and its top lies 0.10 eV lower in rev-vdW-DF2.", "top_above_the_reactants_eV": {"rev-vdW-DF2": 0.48, "r²SCAN+rVV10": 0.48, "optB88-vdW": 0.46, "RPBE": 0.61, "range": "0.15 eV, 30% of their mean size (0.02 eV without RPBE)"}, "top_above_the_free_molecule_eV": {"rev-vdW-DF2": -1.14, "r²SCAN+rVV10": -1.32, "optB88-vdW": -1.3, "RPBE": 1.16, "range": "2.48 eV, 202% of their mean size (0.18 eV without RPBE)", "signs": "differ, but only by RPBE's"}, "reaction_energy_eV": {"rev-vdW-DF2": -1.59, "r²SCAN+rVV10": -1.55, "optB88-vdW": -1.5, "RPBE": -1.31, "range": "0.28 eV, 19% of their mean size (0.09 eV without RPBE)", "signs": "agree"}, "rates": {"about": "By transition-state theory, at kT/h over the highest in free energy of the top and the two sides, with no tunnelling, diffusion or count of equivalent paths. Where two fragments meet, a constant is per site, and is to be multiplied by both coverages. The adsorbate's atoms vibrate harmonically on a rigid slab, with imaginary modes and those under 50 cm⁻¹ raised to that, which understates the entropy of what is loosely bound.", "°C": [200, 300, 400], "forward": {"rev-vdW-DF2_zero_point_change_to_the_top_eV": -0.02, "rev-vdW-DF2_prefactor_over_the_top_at_300_°C_per_s": "5.7e+12", "log10_rate_constant_per_s": {"rev-vdW-DF2": [7.8, 8.7, 9.3], "r²SCAN+rVV10": [7.8, 8.7, 9.3], "optB88-vdW": [8.0, 8.9, 9.5], "RPBE": [6.4, 7.5, 8.3], "range": [1.6, 1.4, 1.2], "range_without_RPBE": [0.2, 0.2, 0.2]}}, "backward": {"rev-vdW-DF2_zero_point_change_to_the_top_eV": -0.02, "rev-vdW-DF2_prefactor_over_the_top_at_300_°C_per_s": "4.7e+12", "log10_rate_constant_per_s": {"rev-vdW-DF2": [-9.1, -5.3, -2.6], "r²SCAN+rVV10": [-8.7, -5.0, -2.4], "optB88-vdW": [-8.0, -4.4, -1.8], "RPBE": [-7.6, -4.0, -1.5], "range": [1.5, 1.3, 1.1], "range_without_RPBE": [1.1, 0.9, 0.8]}}, "from_the_gas": {"about": "Of an ideal gas that is trapped at every collision, and then either leaves or takes this step, on 15 sites a nm².", "collisions_per_site_and_s_at_10_Pa": [4200.0, 3800.0, 3500.0], "log10_chance_per_collision": {"rev-vdW-DF2": [0.0, 0.0, -0.2], "r²SCAN+rVV10": [0.0, 0.0, 0.0], "optB88-vdW": [0.0, 0.0, 0.0], "RPBE": [-20.9, -18.6, -16.9], "range": [20.9, 18.6, 16.9], "range_without_RPBE": [0.0, 0.0, 0.2]}}}, "in_rev-vdW-DF2": {"apart": {"Hf(N(CH3)2)3(Cp)*": "H to 1 Hf; N to 1 Hf", "Hf(N(CH3)2)3*": "Hf to 3 Hf and 2 Si; N to 1 Hf (×2)", "(Cp)*": "C to 1 Hf (×5)"}, "along_the_path": {"before": {"eV_against_the_top_on_the_structures_mesh": -0.01, "parting_Hf1–C29_Å": 2.46, "bonded": "Hf to 1 Si; N to 1 Hf; H to 1 Hf"}, "top": {"eV_against_the_top_on_the_structures_mesh": 0.0, "parting_Hf1–C29_Å": 2.45, "bonded": "Hf to 1 Hf and 1 Si; N to 1 Hf; C to 1 Hf; H to 1 Hf"}, "after": {"eV_against_the_top_on_the_structures_mesh": -0.38, "parting_Hf1–C29_Å": 2.56, "bonded": "Hf to 2 Hf and 1 Si; N to 1 Hf; C to 1 Hf"}}, "at_the_top": {"bonds_to_the_slab_Å": {"Hf1–Si(s)": [2.98], "Hf1–Hf(s)": [3.8], "N6–Hf(s)": [2.31], "C35–Hf(s)": [2.78], "H36–Hf(s)": [2.21]}, "own_bonds_Å": {"Hf1–N6": 2.28, "C2–N6": 1.49, "N6–C7": 1.49, "Hf1–N15": 2.05, "C11–N15": 1.44, "N15–C16": 1.47, "Hf1–N24": 2.1, "C20–N24": 1.46, "N24–C25": 1.46, "Hf1–C29": 2.45, "Hf1–C31": 2.6, "C29–C31": 1.43, "C31–C33": 1.41, "C33–C35": 1.41, "Hf1–C37": 2.68, "C29–C37": 1.42, "C35–C37": 1.43}, "bader_charge_e": -0.16, "bader_charges_e": {"Hf1": 2.2, "C2": 0.26, "N6": -1.21, "C7": 0.26, "C11": 0.35, "N15": -1.16, "C16": 0.3, "C20": 0.34, "N24": -1.12, "C25": 0.33, "C29": -0.19, "C31": -0.15, "C33": -0.09, "C35": -0.19, "C37": -0.16}, "work_function_eV": {"clean": 4.4, "with_it": 3.77}, "d_band_centre_of_the_bonded_atoms_when_clean_eV": 1.36, "largest_move_of_a_slab_atom_Å": 0.3, "wavenumbers_cm-1": "38i 24 34 46 59 60 77 92 100 104 113 133 152 154 161 175 180 195 202 219 228 237 240 246 270 291 293 314 314 346 353 398 425 469 519 531 590 597 763 787 795 813 832 834 872 900 923 932 988 1005 1023 1032 1036 1042 1044 1057 1064 1066 1083 1093 1097 1106 1112 1122 1125 1168 1212 1224 1228 1343 1345 1360 1375 1382 1394 1398 1403 1408 1410 1412 1418 1418 1420 1426 1431 1439 1440 1453 1456 1468 1469 2652 2818 2820 2838 2857 2874 2881 2887 2891 2898 2920 2947 2954 2958 2997 3007 3037 3049 3072 3109 3124 3129 3153", "structure_Å": "Hf1 0.00 0.00 2.88; C2 -2.93 -0.49 2.62; H3 -3.84 -1.11 2.61; H4 -2.81 -0.07 3.63; H5 -3.11 0.36 1.93; N6 -1.75 -1.27 2.15; C7 -1.78 -2.68 2.63; H8 -1.15 -3.30 1.98; H9 -1.38 -2.79 3.65; H10 -2.80 -3.09 2.58; C11 3.20 -0.18 2.69; H12 3.85 -0.76 1.98; H13 3.16 0.86 2.35; H14 3.75 -0.22 3.66; N15 1.89 -0.78 2.78; C16 2.01 -2.21 3.10; H17 2.64 -2.72 2.35; H18 1.03 -2.70 3.11; H19 2.47 -2.36 4.09; C20 -1.50 -1.23 5.51; H21 -1.34 -2.12 6.15; H22 -2.38 -1.44 4.89; H23 -1.77 -0.40 6.20; N24 -0.31 -0.93 4.74; C25 0.79 -0.86 5.71; H26 0.91 -1.83 6.23; H27 1.74 -0.61 5.23; H28 0.59 -0.10 6.49; C29 -0.60 1.95 4.23; H30 -1.27 1.61 5.02; C31 0.83 2.00 4.31; H32 1.44 1.68 5.15; C33 1.30 2.64 3.14; H34 2.34 2.89 2.92; C35 0.19 2.95 2.33; H36 0.15 3.78 1.58; C37 -0.99 2.49 2.98; H38 -2.01 2.65 2.63; Hf(s) -1.76 -1.52 -0.14; Si(s) 0.03 0.44 -0.07; Hf(s) 0.86 3.03 -0.37"}}, "notes": ["Hf(N(CH3)2)3(Cp)* is taken as it lands from the gas, with no full bond from its Hf to the slab. A form with one may be much lower, and may be the one in which it lands on another face.", "Whatever has over nine atoms other than H is in a wider cell than the rest. Each energy is taken against its own cell's clean slab.", "In RPBE the reactant lies above the free molecule at this structure, so that method's rates here mean little."], "run_times": ["a search for a fragment's poses with the learned potential PET-MAD (134 atoms): 1,998 s on 16 vCPUs (AMD EPYC).", "a search for a step's saddles with the learned potential PET-MAD, 2 runs (134 atoms): 2,022 to 3,740 s each on 16 vCPUs (AMD EPYC, Intel Xeon).", "rev-vdW-DF2 search for a saddle and its ends in our DFT code, with the learned potential PET-MAD choosing the steps, 2 runs (134 atoms): 2,174 to 2,590 s each on 16 vCPUs (AMD EPYC).", "rev-vdW-DF2 relaxation of a slab in our DFT code (96 atoms): 89 s on 16 vCPUs (AMD EPYC).", "rev-vdW-DF2 single point on a slab in our DFT code, with a search for lower electronic states, 3 runs (96 to 134 atoms): 130 to 425 s each on 16 vCPUs (AMD EPYC, Intel Xeon).", "r²SCAN+rVV10 single point on a slab in our DFT code, with a search for lower electronic states, 2 runs (96 to 134 atoms): 308 to 327 s each on 16 vCPUs (AMD EPYC, Intel Xeon).", "optB88-vdW single point on a slab in our DFT code, with a search for lower electronic states, 2 runs (96 to 134 atoms): 113 to 138 s each on 16 vCPUs (Intel Xeon).", "RPBE single point on a slab in our DFT code, with a search for lower electronic states, 2 runs (96 to 134 atoms): 66 to 100 s each on 16 vCPUs (AMD EPYC, Intel Xeon).", "searches for saddles and their ends with a learned potential, and not DFT (134 atoms): 35 s on one shared H100.", "rev-vdW-DF2 force constants of an adsorbate by finite differences in our DFT code, 7 runs (134 atoms): 1,642 to 4,442 s each on 16 vCPUs (AMD EPYC, Intel Xeon)."]}